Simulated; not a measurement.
{"formula": "BaSO4", "space_group": "Pnma", "property": "surface energy and band edges", "of": {"face": "(1 0 1)", "termination": "Ba, with 2 O at 0.45 Å beneath it as cut"}, "method": {"name": "r²SCAN on a slab, with HSE06 for the band edges that are marked so", "program": "dft", "known_error": "In our tests on ten faces, ionisation energies were on average 0.4 eV off in HSE06 and 0.8 in r²SCAN, and up to 1.1 and 1.7 too low (MgO), and seven faces' affinities 0.3 and 0.4 eV off on average, and up to 0.9 and 1.2; the surface energy is untested."}, "notes": ["The band edges are the crystal's own, and leave out the face's states in the gap.", "The cut breaks 22.4 Ba–O (2.82 to 3.33 Å) bonds per nm², for the two new faces together.", "The slab is bare and stoichiometric. A learned potential (PET-OMat) chose its cut and starting positions, from which r²SCAN relaxed it, with its middle held. A reconstruction may have been missed.", "The remaining notes are on the crystal's structure and ground state.", "The gap in r²SCAN is typically 20 to 30% too narrow, by our tests."], "caution": "Some of these results are doubtful; see the notes after them.", "structure": {"cell": {"a": 8.905, "b": 5.454, "c": 7.177}, "sites": [["Ba", "4c", 0.1845, 0.25, 0.1578], ["S", "4c", 0.0635, 0.25, 0.6906], ["O", "4c", 0.1851, 0.25, 0.5502], ["O", "4c", 0.4135, 0.25, 0.8941], ["O", "8d", 0.0807, 0.0291, 0.8115]], "relaxed_in": "r²SCAN", "starting_structure": "a measured one from the Crystallography Open Database", "slab": {"atoms": 72, "thickness_A": 16.8, "surface_cell": {"a": 5.45, "b": 11.44, "gamma": 90.0}}}, "values": {"surface_energy_J_per_m2": 0.53, "ionisation_energy_eV": 5.82, "electron_affinity_eV": -1.19, "ionisation_energy_hse06_eV": 6.66, "electron_affinity_hse06_eV": -1.46, "filled_surface_states_above_valence_top_eV": 0.34, "tensile_surface_stress_averaged_over_directions_N_per_m": 0.5, "outer_atoms_move_out_from_slab_middle_A": {"Ba": -0.32}}, "ground_state": {"method": "r²SCAN", "program": "dft", "energy_above_hull_meV_per_atom": 0, "magnetic_order": "none"}, "notes_on_the_results": {"notes": ["The slab's lowest empty level lies 1.6 eV below the crystal's conduction band. It isn't counted as a state of the face, since it is bound by under 0.7 eV, if at all, and so probably spreads into the vacuum.", "The gap is wider than any in our tests, so the band edges may be off by more than in those.", "The remaining notes are on the crystal's structure and ground state.", "Learned potentials relaxed some other structures of this formula and put them higher, and DFT didn't calculate them, so one may still be lower."]}, "run_times": {"this_property": ["The learned potential PET-OMat, first guess at the structure, which DFT may not use (24 atoms): 10 s on 4 vCPUs (Intel Xeon).", "The learned potential PET-OMat, screening and relaxations of candidate slabs, 3 runs (at most 128 atoms): from 2.7 min (1 face) to 12 min (12 faces) on 16 vCPUs, summing to 20 min.", "r²SCAN relaxation in a fixed cell, 6 runs (6 k-points, cell with vacuum): from 18 s (48 atoms, 5 steps) to 1.9 min (120 atoms, 9 steps) on 16 vCPUs (AMD EPYC), summing to 4.6 min.", "r²SCAN single point, 8 runs (cell with vacuum): from 16 s (72 atoms, 2 k-points) to 50 s (120 atoms, 6 k-points) on 16 vCPUs (AMD EPYC), summing to 3.5 min.", "r²SCAN single point, 4 runs: from 16 s (24 atoms, 42 k-points) to 29 s (48 atoms, 6 k-points, cell with vacuum) on 4 vCPUs (AMD EPYC), summing to 80 s.", "r²SCAN single point with band energies, 3 runs (cell with vacuum): from 54 s (72 atoms, 8 k-points, bands at 18 k-points) to 1.9 min (120 atoms, 6 k-points, bands at 14 k-points) on 16 vCPUs (AMD EPYC), summing to 4.0 min.", "r²SCAN single point with band energies, 2 runs (24 atoms, bands at 1 k-point): 10 s (24 k-points) and 14 s (16 k-points) on 4 vCPUs (AMD EPYC).", "HSE06 single point with band energies (24 atoms, 16 k-points, bands at 2 k-points): 20 s on 16 vCPUs (AMD EPYC).", "HSE06 single point, 3 runs (cell with vacuum): from 7.7 min (48 atoms, 6 k-points) to 31 min (72 atoms, 2 k-points) on 16 vCPUs (AMD EPYC), summing to 59 min.", "Together these used 24 vCPU-hours.", "These runs were for 3 cuts of its faces together."]}}